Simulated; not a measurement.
{"formula": "SrAlSi", "space_group": "P-6m2", "property": "surface energy and work function", "of": {"face": "(1 0 -1 0)", "terminations": ["half a plane of Sr, with Al at 1.23 Å beneath it as cut", "half a plane of Sr, with Si at 1.23 Å beneath it as cut"]}, "method": {"name": "r²SCAN on a slab", "program": "dft", "known_error": "In our r²SCAN tests, work functions were 0.2 eV too low on average and up to 0.7 (37 faces of 16 crystals), and five elements' mean surface energies within 21% of measurement; compounds' are untested."}, "notes": ["The surface stress is rough: in our test on one face of a metal, it went from 0.8 to 1.9 N/m with the mesh and the thickness.", "The cut leaves half of one plane on each side, and a face that ends in a whole plane can have very different values.", "The cut breaks 14.8 Sr–Al (3.42 Å), 14.8 Sr–Si (3.42 Å) and 4.9 Al–Si (2.46 Å) bonds per nm², for the two new faces together.", "The slab's two sides differ, so its energy and stress are their means, and any pair of numbers is in the order of the terminations.", "The slab is bare and stoichiometric. A learned potential (PET-OMat) chose its cut and starting positions, from which r²SCAN relaxed it, with its middle held. A reconstruction may have been missed, and no other thickness was tried."], "structure": {"cell": {"a": 4.257, "c": 4.763}, "sites": [["Sr", "1a", 0, 0, 0], ["Al", "1d", "1/3", "2/3", 0.5], ["Si", "1f", "2/3", "1/3", 0.5]], "relaxed_in": "r²SCAN", "starting_structure": "a calculated one from the Materials Project", "slab": {"atoms": 24, "thickness_A": 14.7, "surface_cell": {"a": 4.26, "b": 9.53, "gamma": 90.0}}}, "values": {"mean_surface_energy_J_per_m2": 1.02, "work_function_eV": [2.87, 2.67], "mean_tensile_surface_stress_averaged_over_directions_N_per_m": 0.5, "outer_atoms_move_out_from_slab_middle_A": [{"Sr": 0.02}, {"Sr": -0.09}]}, "ground_state": {"method": "r²SCAN", "program": "dft", "energy_above_hull_meV_per_atom": 0, "magnetic_order": "none"}, "notes_on_the_results": {"notes": ["Another cut of this face gives 0.99 J/m², as the mean of its two sides."]}, "run_times": {"this_property": ["The learned potential PET-OMat, first guess at the structure, which DFT may not use (3 atoms): 10 s on 4 vCPUs (AMD EPYC).", "The learned potential PET-OMat, screening and relaxations of candidate slabs, 3 runs (at most 112 atoms): from 19 s (1 face) to 86 s (12 faces) on 16 vCPUs, summing to 2.2 min.", "r²SCAN relaxation in a fixed cell (15 atoms, 81 k-points, cell with vacuum, 5 steps): 4 s on one H100 GPU.", "r²SCAN relaxation in a fixed cell, 4 runs (cell with vacuum): from 12 s (9 atoms, 81 k-points, 6 steps) to 33 s (24 atoms, 36 k-points, 5 steps) on 16 vCPUs (AMD EPYC), summing to 1.7 min.", "r²SCAN single point, 5 runs: from 14 s (3 atoms, 2,366 k-points) to 2.7 min (15 atoms, 169 k-points, cell with vacuum) on 4 vCPUs, summing to 5.5 min.", "r²SCAN single point, 4 runs: from 13 s (6 atoms, 1,456 k-points) to 35 s (18 atoms, 104 k-points, cell with vacuum) on 16 vCPUs (AMD EPYC), summing to 1.7 min.", "Together these used 1.9 vCPU-hours and 4 s of an H100.", "These runs were for 5 cuts of its faces together."]}}